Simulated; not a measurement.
{"formula": "Y2Pt4Zn3Al", "space_group": "P-4m2", "property": "optical response and colour of a metal", "method": {"name": "r²SCAN", "program": "dft", "known_error": "In our tests on 21 metals, its reflectance near 633 nm missed the measured one by 4 percentage points in the median, but by 19 to 28 in copper, TiN and AuAl₂, and in an earlier test by 38 in VN."}, "notes": ["The spectrum is that of independent particles, without local fields or spin–orbit coupling. The free electrons' damping isn't calculated, but taken as 0.1 eV. The transitions between bands are smeared by 0.1 eV, and their lifetimes, which would smooth peaks and dips, are left out.", "A reflectance is a flat surface's at normal incidence, and the colour is that of its mirror reflection in daylight. They and ε are means over polarisations. The film is free-standing and has that mean ε, and the sunlight is AM1.5G. The sphere is far smaller than the wavelength, and a value for a range is a mean over photon energy. The dip is the lowest clear local minimum from 390 to 750 nm, and its place is only rough.", "The lowest plasmon is taken as the first energy at which ε₁ rises through zero with an ε₂ under 2, or under 5 if that zero is sharp. The strongest peak of energy loss can lie far higher. Over 8 eV ε₁ often grazes zero, so the plasmon can be many eV wide, and another zero could have counted. Its energy hasn't been tested against measurement."], "values": {"unscreened_plasma_energy_of_free_electrons_eV": 4.93, "least_unscreened_plasma_energy_over_polarisations_eV": 4.43, "polarisation_of_plasmon_and_onset": "across c", "lowest_plasmon_eV": 13.46, "interband_onset_eV": null, "reflectance_percent": {"450 nm": 43, "550 nm": 60, "633 nm": 66, "650 nm": 67}, "permittivity_at_633_nm": {"ε1": -9.5, "ε2": 14}, "dip_in_reflectance": {"wavelength_nm": 410, "reflectance_percent": 40}, "interband_ε2": {"0.5 eV": 69, "0.75 eV": 60, "1 eV": 36, "1.25 eV": 26, "1.5 eV": 18, "2 eV": 13, "3 eV": 8.3, "5 eV": 6.0}, "plasmonic_quality_−ε1/ε2_at_633_nm": 0.66, "colour_CIELAB": {"L*": 81, "a*": -1, "b*": 15, "C*": 15}, "sunlight_absorbed_by_an_opaque_piece_percent": 35, "daylight_through_a_10_nm_film_percent": 34, "width_of_hyperbolic_range_eV": 0.0, "absorption_of_a_small_sphere_in_water_um2_per_um3": {"400 to 700 nm": 24, "700 to 1350 nm": 4.7}, "mean_interband_ε2_from_800_to_2500_nm": 40}, "structure": {"cell": {"a": 4.082, "c": 10.834}, "sites": [["Y", "2g", 0, 0.5, 0.2389], ["Pt", "1a", 0, 0, 0], ["Pt", "1b", 0.5, 0.5, 0], ["Pt", "2g", 0, 0.5, 0.6383], ["Zn", "1c", 0.5, 0.5, 0.5], ["Zn", "2g", 0, 0.5, 0.8651], ["Al", "1d", 0, 0, 0.5]], "relaxed_in": "r²SCAN", "starting_structure": "a calculated one from the Alexandria database"}, "ground_state": {"method": "r²SCAN", "program": "dft", "energy_above_hull_meV_per_atom": 72, "magnetic_order": "none"}, "notes_on_the_results": {"notes": ["The free electrons' plasma energy is 4.93 eV (5.2 across c and 4.4 along c). The plasmon is given for light polarised across c, where the crystal conducts best. That polarisation's ε₁ first rises through zero at 4.97 eV, but with an ε₂ of 5.1 that is too damped to count as a plasmon. The lowest zero that is sharp, or has little loss, is the plasmon at 13.46 eV.", "Up to 8 eV, the mean ε₂ of the transitions between bands has a local peak of 11 at 3.8 eV. For light polarised across c, the ε₂ of the transitions between bands is already over 1 at 0.3 eV, the lowest energy that is looked at, so no onset is given. A clear window, in which it stays under 1 just above the plasmon, is looked for only where the plasmon lies under 5 eV.", "At 633 nm, depending on the polarisation, it reflects 65% across c and 68% along c, a contrast of 3 points.", "Between 0.5 and 5 eV, a small sphere of it in water absorbs with its most prominent peak at 4.60 eV, where its cross-section for each volume is 77 μm² per μm³ and ε is −1.2 + 5.4i for the polarisation that absorbs most. The sphere's plasmon needs ε₁ near −3.5 and a small ε₂.", "From 2.74 eV to 3.85 eV, ε₁ is negative for one polarisation and positive for another, and that is the widest of several such stretches. But to count as hyperbolic it has to be larger in size than ε₂ in both, and no such range is 0.05 eV wide. Within that stretch it comes nearest at 2.84 eV, where ε is −2.1 + 9.1i across c and 1.4 + 5.5i along c."]}, "run_times": {"this_property": ["r²SCAN single point with independent-particle optics (10 atoms, 324 k-points, 162-point k-mesh for the optics, 155 bands, k·p interpolation between the k-points): 2.8 min on 4 vCPUs (Intel Xeon)."]}}